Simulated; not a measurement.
{"formula": "La2Pt3In5", "space_group": "Cmc2_1", "property": "plasma frequency and Fermi velocity", "method": {"name": "r²SCAN", "program": "The DFT code and BoltzTraP2 26.3.1", "known_error": "In our tests on 28 metals, its plasma frequencies missed the measured ones by 13% in the median and were mostly too high, most of all in the magnets Fe and FeSn, at 1.7 and 2.6 times the measured."}, "notes": ["BoltzTraP2 interpolated the bands from 1573 irreducible k-points. The sums over the Fermi surface are at 300 K, without spin–orbit coupling. The plasma frequency is Drude's, unscreened. All electrons are taken to have one mean free path λ, which isn't calculated. Correlations that make electrons heavier are left out."], "values": {"plasma_frequency_eV": 2.98, "rms_fermi_velocity_1e5_m_per_s": 3.7, "resistivity_times_mean_free_path_1e-16_ohm_m2": 22.6, "lowest_plasma_frequency_eV": 1.97, "highest_plasma_frequency_eV": 4.18, "resistivity_times_mean_free_path_along_best_axis_1e-16_ohm_m2": 12.6, "resistivity_times_mean_free_path_along_worst_axis_1e-16_ohm_m2": 44.1}, "structure": {"cell": {"a": 4.579, "b": 26.755, "c": 7.453}, "sites": [["La", "4a", 0, 0.0241, 0], ["La", "4a", 0, 0.3256, 0.0812], ["Pt", "4a", 0, 0.1093, 0.7612], ["Pt", "4a", 0, 0.2713, 0.5907], ["Pt", "4a", 0, 0.4528, 0.7886], ["In", "4a", 0, 0.0988, 0.3781], ["In", "4a", 0, 0.2067, 0.8885], ["In", "4a", 0, 0.2091, 0.289], ["In", "4a", 0, 0.3743, 0.5322], ["In", "4a", 0, 0.4479, 0.1683]], "relaxed_in": "r²SCAN", "starting_structure": "a calculated one from the Alexandria database"}, "ground_state": {"method": "r²SCAN", "program": "dft", "energy_above_hull_meV_per_atom": 0, "magnetic_order": "none"}, "notes_on_the_results": {"notes": ["The plasma frequency is 4.18 eV along a, 2.30 along c and 1.97 along b, with a root mean square of 2.98. On their own k-mesh, these sums have 0.57 states per eV and atom at the Fermi level.", "The resistivity times λ is 12.6 × 10⁻¹⁶ Ω m² along a, 32.9 along c and 44.1 along b, with a harmonic mean of 22.6."]}, "run_times": {"this_property": ["r²SCAN single point with band energies, 10 runs (20 atoms, 120 k-points): from 51 s (bands at 43 k-points) to 6.1 min (bands at 320 k-points) on 16 vCPUs, summing to 34 min.", "BoltzTraP2, band interpolation and Boltzmann transport, 5 runs (20 atoms, 12 bands): from 3 s (43 irreducible k-points) to 20 s (1,573 irreducible k-points) on 4 vCPUs (AMD EPYC), summing to 35 s.", "Together these used 9.1 vCPU-hours."]}}